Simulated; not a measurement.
{"formula": "La2Mg3Ag2", "space_group": "C2/m", "property": "magnetic moments under pressure", "method": {"name": "r²SCAN, from cells of slightly less and more volume with the shape and atoms relaxed, at 0 K", "program": "dft", "known_error": "In our tests of r²SCAN on three strongly magnetic metals, the net moment's fall with pressure was within 12% of the measured one in two of them, but three times too small in YFe₂, and in 29 crystals whose d ln m/d ln V was 1 or more, another meta-GGA found no magnetic order in half, and typically differed by a factor of two in the rest."}, "caution": "The crystal's structure or ground state is in some doubt; see the notes after the results.", "structure": {"cell": {"a": 10.635, "b": 4.729, "c": 7.81, "beta": 113.49}, "sites": [["La", "4i", 0.3617, 0, 0.2199], ["Mg", "2a", 0, 0, 0], ["Mg", "4i", 0.1307, 0, 0.4358], ["Ag", "4i", 0.3509, 0, 0.7887]], "relaxed_in": "r²SCAN", "starting_structure": "a calculated one from the Alexandria database"}, "values": {"log_moment_slope_with_log_volume": 1.98, "hydrostatic_bulk_modulus_GPa": 47.8}, "ground_state": {"method": "r²SCAN", "program": "dft", "energy_above_hull_meV_per_atom": 10, "magnetic_order": "ferromagnetic", "kind_of_order_is_decided_in_this_method": false}, "notes_on_the_results": {"notes": ["With 2% less and more volume (steps of 0.02 in ln V), and the shape and atoms relaxed, in the same magnetic order, the pressure changes by +0.99 and −0.92 GPa, which is a bulk modulus of 47.8 GPa. Each 1% of volume changes a by 0.29%, b by 0.26% and c by 0.45%, and the angles too.", "The integral of the spin density's size, which is 0.08 μB per atom, changes by −3.90% when squeezed and by +4.03% when stretched, so d ln m/d ln V is 1.98. The net moment changes by −0.021 and +0.023 μB per formula unit.", "The remaining notes are on the crystal's structure and ground state.", "The magnetic order is undecided, since a rougher run with opposed spins, which are slight within the atomic spheres, ended near or below parallel spins and wasn't followed up. DFT often gives a metal weak moments that the real one lacks, so this one's may not be real."]}, "run_times": {"this_property": ["r²SCAN relaxation in a fixed cell, 9 runs (7 atoms, 480 k-points, spin-polarised): from 26 s (1 step) to 66 s (4 steps) on 16 vCPUs (AMD EPYC), summing to 6.5 min."]}}